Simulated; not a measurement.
{"step": "Rh(acac)(CO)2* → Rh(CH3C(O)CC(CH3)O)(CO)2* + H*", "abbreviations": {"acac": "acetylacetonate, C5H7O2"}, "face": "RhAl(110)", "about": "Part of a network of reactions for the thermal atomic layer deposition of RhAl on itself. The slab was cut from the crystal at rev-vdW-DF2's lattice (a = 2.990 Å), and is 6.4 Å thick, with its lowest 50% of atoms held and Al and Rh outermost. In rev-vdW-DF2 it had the lowest surface energy of 8 endings of 5 low-index faces that aren't polar, each in its smallest cell, at chemical potentials midway between those of the film's equilibria with its two neighbouring solids. In rev-vdW-DF2's tests of this slab with Cl, CO and an adatom, a finer k-mesh than the energies' moved an energy of adsorption by up to 0.04 eV (2.3%), a wider cell (where the site was the same) by 0.009 eV (0.5%), and more held layers by 0.06 eV (3.7%), where the percentages are of those energies' mean size.", "method": "Plane-wave PAW DFT in our DFT code. rev-vdW-DF2 made the structures and vibrations, from starts that learned potentials proposed, and r²SCAN+rVV10, optB88-vdW and RPBE are single points on those structures. optB88-vdW is close kin to rev-vdW-DF2, so their agreement shows little, and RPBE has no dispersion, so it binds large fragments too weakly. A star marks what is adsorbed. Each fragment is alone in its cell on a clean face, where a film that grows is crowded and rough. Energies are electronic, with no zero-point energy unless they say so. The slab is Al56Rh56, with its lowest 56 atoms held, in a cell of 1.77 nm² by 25 Å, with a dipole correction. Its k-mesh is 2×2 shifted for structures and 2×2 shifted for energies, which are extrapolated from a Gaussian smearing of 0.2 eV. Each energy had a search for lower electronic states. rev-vdW-DF2's also tested for a magnet, and the other methods have spin only where it found one. Wavenumbers are with the slab held still, so by the reduced mass the stretch of a bond to one of its atoms is too low, by up to about half where that atom is much the lighter. Reactants and products are each at their lowest found, and apart, from runs that aren't among those timed here. For a metal complex that any cycle doses, a whole silane, H2, O2, O3 and N2O, that is only among the forms in which it lands from the gas. Free molecules and solids were relaxed in rev-vdW-DF2 too, in cells and meshes of their own, and each method has one cutoff for them and the slab. Atoms count as bonded within 1.22 times the sum of their covalent radii plus 0.1 Å, and hollows of different stacking aren't told apart.", "search": "The learned potential PET-MAD began 18 scans and 40 guesses with the bonds half made, and refined the lowest, which it also tried at 24 other places. Another learned potential climbed from 32 copies of the lowest tops. DFT tried 2 of the lowest paths, and a lower one may exist. Moves between sites and conformers are taken to be faster than the step. One calculator jumped between all these structures, which is the likely cause of any warning on its trajectory's energy.", "known_errors": ["Against 15 barriers of small molecules on Ru, Rh, Ir and NiAl, derived from measurements (three are those of functionals that match molecular beams, one of them RPBE), the mean absolute error was 0.41 eV (46% of the mean size) in rev-vdW-DF2, 0.50 (55%) in r²SCAN+rVV10, 0.35 (39%) in optB88-vdW and 0.16 (18%) in RPBE. On average rev-vdW-DF2 put the 7 from the gas 0.56 eV (77%) too low, the 5 splittings on the surface 0.29 eV (31%) too low and the 3 recombinations 0.28 eV (22%) too high. In rev-vdW-DF2, 29 differences between them of over 0.2 eV (0.87 on average) were 58% off, and 86% had the right sign. So rev-vdW-DF2 missed our pass mark (0.2 eV and 25%, with differences under 50% off and 85% right in sign). RPBE met it. Trends between faces are barely tested. No measured case had a halogen, a precursor or a large ligand, or was on Mo or a silicide.", "In all 26 whole reactions that were checked against tabulated enthalpies (of metal halides, carbonyls and RuO₄), all four methods put the way from the gaseous precursor to the film too far uphill, by a mean 1.6 to 1.9 eV a molecule (47% to 57% of the mean size). Their spread doesn't show this error, and how it's shared among the steps is unknown.", "A random 162 steps were searched again on PET-MAD alone, about three times as hard and from another seed. In rev-vdW-DF2 its top was over 0.1 eV lower (about 14% of a typical barrier) in 24, and that much higher in 11. Only 10 of the lower ones were converged saddles that lead to the products, and those were at most 0.5 eV lower.", "As a test of the program alone, VASP made r²SCAN+rVV10 single points on the same structures for 1099 steps of smaller fragments without spin. Its barriers differed from our DFT code's by a mean 0.004 eV (0.6% of their mean size), and by at most 0.03."], "outcome": "The top is a saddle that was converged on DFT's forces, with a negative curvature along its mode. DFT relaxations from its two sides gave the structures before and after it. Those could stop at 0.05 eV/Å, so either may be a shelf and no true minimum.", "top_above_the_reactants_eV": {"rev-vdW-DF2": 0.33, "r²SCAN+rVV10": 0.48, "optB88-vdW": 0.29, "RPBE": 0.02, "range": "0.46 eV, 164% of their mean size (0.19 eV without RPBE)"}, "top_above_the_free_molecule_eV": {"rev-vdW-DF2": -2.44, "r²SCAN+rVV10": -2.73, "optB88-vdW": -2.41, "RPBE": -0.34, "range": "2.39 eV, 121% of their mean size (0.32 eV without RPBE)", "signs": "agree"}, "reaction_energy_eV": {"rev-vdW-DF2": -0.35, "r²SCAN+rVV10": -0.24, "optB88-vdW": -0.42, "RPBE": -0.67, "range": "0.43 eV, 102% of their mean size (0.18 eV without RPBE)", "signs": "agree"}, "rates": {"about": "By transition-state theory, at kT/h over the highest in free energy of the top and the two sides, with no tunnelling, diffusion or count of equivalent paths. Where two fragments meet, a constant is per site, and is to be multiplied by both coverages. The adsorbate's atoms vibrate harmonically on a rigid slab, with imaginary modes and those under 50 cm⁻¹ raised to that, which understates the entropy of what is loosely bound.", "°C": [200, 300, 400], "forward": {"rev-vdW-DF2_zero_point_change_to_the_top_eV": -0.16, "rev-vdW-DF2_prefactor_over_the_top_at_300_°C_per_s": "5.6e+13", "log10_rate_constant_per_s": {"rev-vdW-DF2": [11.8, 12.2, 12.5], "r²SCAN+rVV10": [10.2, 10.9, 11.4], "optB88-vdW": [12.3, 12.6, 12.9], "RPBE": [13.0, 13.1, 13.1], "range": [2.8, 2.2, 1.7], "range_without_RPBE": [2.1, 1.7, 1.5]}}, "backward": {"rev-vdW-DF2_zero_point_change_to_the_top_eV": -0.02, "rev-vdW-DF2_prefactor_over_the_top_at_300_°C_per_s": "5.6e+12", "log10_rate_constant_per_s": {"rev-vdW-DF2": [5.6, 6.9, 7.8], "r²SCAN+rVV10": [5.2, 6.5, 7.5], "optB88-vdW": [5.4, 6.7, 7.7], "RPBE": [3.4, 5.0, 6.0], "range": [2.2, 1.9, 1.8], "range_without_RPBE": [0.4, 0.4, 0.3]}}, "from_the_gas": {"about": "Of an ideal gas that is trapped at every collision, and then either leaves or takes this step, on 15 sites a nm².", "collisions_per_site_and_s_at_10_Pa": [5000.0, 4600.0, 4200.0], "log10_chance_per_collision": {"rev-vdW-DF2": [0.0, 0.0, 0.0], "r²SCAN+rVV10": [0.0, 0.0, 0.0], "optB88-vdW": [0.0, 0.0, 0.0], "RPBE": [-3.4, -3.9, -4.3], "range": [3.4, 3.9, 4.3], "range_without_RPBE": [0.0, 0.0, 0.0]}}}, "in_rev-vdW-DF2": {"apart": {"Rh(acac)(CO)2*": "Rh to 1 Al and 2 Rh; C to 1 Rh (×4); O to 1 Al", "Rh(CH3C(O)CC(CH3)O)(CO)2*": "Rh to 1 Al and 2 Rh; O to 1 Al (×2); C to 1 Rh (×2)", "H*": "H to 1 Al and 2 Rh"}, "along_the_path": {"before": {"eV_against_the_top_on_the_structures_mesh": -0.23, "parting_C8–H9_Å": 1.16, "bonded": "Rh to 1 Al and 2 Rh; O to 1 Al (×2); C to 1 Rh (×2); H to 1 Rh"}, "top": {"eV_against_the_top_on_the_structures_mesh": 0.0, "parting_C8–H9_Å": 1.54, "bonded": "Rh to 1 Al and 2 Rh; O to 1 Al (×2); C to 1 Rh (×2); H to 1 Rh"}, "after": {"eV_against_the_top_on_the_structures_mesh": -0.85, "parting_C8–H9_Å": 2.25, "bonded": "Rh to 2 Al and 2 Rh; O to 1 Al (×2); C to 1 Rh (×3); H to 1 Al and 2 Rh"}}, "at_the_top": {"bonds_to_the_slab_Å": {"Rh1–Al(s)": [2.37], "Rh1–Rh(s)": [2.88, 2.91], "O7–Al(s)": [1.83], "C8–Rh(s)": [2.19], "H9–Rh(s)": [1.72], "O15–Al(s)": [1.86], "C16–Rh(s)": [2.0]}, "own_bonds_Å": {"Rh1–C6": 2.27, "C2–C6": 1.51, "C6–O7": 1.33, "Rh1–C8": 2.16, "C6–C8": 1.46, "C8–C10": 1.43, "C10–C11": 1.5, "C10–O15": 1.29, "Rh1–C16": 2.08, "C16–O17": 1.18, "Rh1–C18": 1.89, "C18–O19": 1.16}, "bader_charge_e": -1.96, "bader_charges_e": {"Rh1": -0.1, "C2": 0.04, "C6": 0.61, "O7": -1.31, "C8": -0.26, "C10": 0.73, "C11": 0.02, "O15": -1.3, "C16": 0.81, "O17": -1.11, "C18": 0.92, "O19": -1.12}, "work_function_eV": {"clean": 5.02, "with_it": 4.73}, "d_band_centre_of_the_bonded_atoms_when_clean_eV": -1.62, "largest_move_of_a_slab_atom_Å": 0.29, "wavenumbers_cm-1": "911i 47 49 58 72 77 93 117 135 161 167 181 192 216 242 253 274 308 341 357 373 379 408 420 438 457 465 503 586 604 614 680 787 940 988 996 1004 1007 1230 1241 1328 1342 1350 1353 1405 1414 1427 1440 1449 1809 1968 2926 2949 3018 3021 3062 3076", "structure_Å": "Rh1 0.00 0.00 2.02; C2 -1.86 -1.29 4.28; H3 -2.52 -0.43 4.46; H4 -0.94 -1.15 4.86; H5 -2.38 -2.19 4.64; C6 -1.62 -1.39 2.80; O7 -2.74 -1.17 2.10; C8 -0.52 -2.09 2.14; H9 -1.22 -3.02 1.12; C10 0.59 -2.73 2.78; C11 0.69 -3.06 4.24; H12 1.41 -3.89 4.35; H13 1.09 -2.20 4.80; H14 -0.27 -3.34 4.67; O15 1.60 -3.14 2.08; C16 2.08 -0.08 1.97; O17 2.78 -0.08 2.92; C18 -0.26 1.54 3.08; O19 -0.42 2.43 3.79; Al(s) -0.55 0.72 -0.17; Rh(s) 2.02 -0.24 -0.02; Rh(s) -0.49 -1.99 -0.05; Al(s) -2.96 -1.08 0.29; Al(s) 1.97 -2.89 0.27"}}, "notes": ["Whatever has over nine atoms other than H is in a wider cell than the rest. Each energy is taken against its own cell's clean slab.", "Past the top further bonds part, to give Rh(CO)2* + CH3C(O)CC(CH3)O* + H*, so the path doesn't end at the equation's products, and any backward rate follows only from detailed balance."], "run_times": ["a search for a fragment's poses with the learned potential PET-MAD (131 atoms): 3,112 s on 16 vCPUs (Intel Xeon).", "a search for a step's saddles with the learned potential PET-MAD (131 atoms): 1,140 s on 16 vCPUs (AMD EPYC).", "rev-vdW-DF2 search for a saddle and its ends in our DFT code, with the learned potential PET-MAD choosing the steps (131 atoms): 1,462 s on 16 vCPUs (AMD EPYC).", "rev-vdW-DF2 relaxation of a slab in our DFT code (112 atoms): 67 s on 16 vCPUs (AMD EPYC).", "rev-vdW-DF2 single point on a slab in our DFT code, with a search for lower electronic states, 3 runs (112 to 131 atoms): 44 to 496 s each on 16 vCPUs (AMD EPYC).", "r²SCAN+rVV10 single point on a slab in our DFT code, with a search for lower electronic states, 2 runs (112 to 131 atoms): 158 to 207 s each on 16 vCPUs (AMD EPYC).", "optB88-vdW single point on a slab in our DFT code, with a search for lower electronic states, 2 runs (112 to 131 atoms): 58 to 107 s each on 16 vCPUs (AMD EPYC).", "RPBE single point on a slab in our DFT code, with a search for lower electronic states, 2 runs (112 to 131 atoms): 32 to 45 s each on 16 vCPUs (AMD EPYC).", "searches for saddles and their ends with a learned potential, and not DFT (131 atoms): 34 s on one shared H100.", "rev-vdW-DF2 force constants of an adsorbate by finite differences in our DFT code, 4 runs (131 atoms): 584 to 1,486 s each on 16 vCPUs (AMD EPYC)."]}